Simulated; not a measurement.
{"formula": "Mg5In3", "space_group": "Fmmm", "property": "plasma frequency and Fermi velocity", "method": {"name": "r²SCAN", "program": "The DFT code and BoltzTraP2 26.3.1", "known_error": "In our tests on 28 metals, its plasma frequencies missed the measured ones by 13% in the median and were mostly too high, most of all in the magnets Fe and FeSn, at 1.7 and 2.6 times the measured."}, "notes": ["BoltzTraP2 interpolated the bands from 3348 irreducible k-points. The sums over the Fermi surface are at 300 K, without spin–orbit coupling. The plasma frequency is Drude's, unscreened. All electrons are taken to have one mean free path λ, which isn't calculated. Correlations that make electrons heavier are left out."], "caution": "The crystal's structure or ground state is in some doubt; see the notes after the results.", "values": {"plasma_frequency_eV": 7.38, "rms_fermi_velocity_1e5_m_per_s": 11.5, "resistivity_times_mean_free_path_1e-16_ohm_m2": 11.0, "lowest_plasma_frequency_eV": 6.8, "highest_plasma_frequency_eV": 7.97, "resistivity_times_mean_free_path_along_best_axis_1e-16_ohm_m2": 9.79, "resistivity_times_mean_free_path_along_worst_axis_1e-16_ohm_m2": 12.6}, "structure": {"cell": {"a": 6.392, "b": 8.803, "c": 12.814}, "sites": [["Mg", "4a", 0, 0, 0], ["Mg", "16j", 0.25, 0.25, 0.1255], ["In", "4b", 0, 0, 0.5], ["In", "8i", 0, 0, 0.2416]], "relaxed_in": "r²SCAN", "starting_structure": "a calculated one from the Alexandria database"}, "ground_state": {"method": "r²SCAN", "program": "dft", "energy_above_hull_meV_per_atom": 10, "magnetic_order": "none"}, "notes_on_the_results": {"notes": ["The plasma frequency is 7.97 eV along a, 7.33 along b and 6.80 along c, with a root mean square of 7.38. On their own k-mesh, these sums have 0.36 states per eV and atom at the Fermi level.", "The resistivity times λ is 9.79 × 10⁻¹⁶ Ω m² along a, 10.9 along b and 12.6 along c, with a harmonic mean of 11.0.", "The remaining notes are on the crystal's structure and ground state.", "Learned potentials relaxed some other structures of this formula and put them higher, and DFT didn't calculate them, so one may still be lower."]}, "run_times": {"this_property": ["r²SCAN single point with band energies (8 atoms, 245 k-points, bands at 83 k-points): 16 s on 4 vCPUs (AMD EPYC).", "r²SCAN single point with band energies, 9 runs (8 atoms, 245 k-points): from 9 s (bands at 195 k-points) to 29 s (bands at 1,674 k-points) on 16 vCPUs (AMD EPYC), summing to 2.7 min.", "BoltzTraP2, band interpolation and Boltzmann transport, 4 runs (8 atoms, 7 bands): from 9 s (535 irreducible k-points) to 15 s (195 irreducible k-points) on 4 vCPUs (AMD EPYC), summing to 52 s.", "BoltzTraP2, band interpolation and Boltzmann transport (8 atoms, 7 bands, 3,348 irreducible k-points): 2.5 min on 32 vCPUs (AMD EPYC).", "Together these used 2.1 vCPU-hours."]}}